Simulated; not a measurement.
{"reaction": "[BiBr3]2 → 2 BiBr3", "what": "Splitting the dimer of bismuth tribromide, in the gas", "about": "Each species is calculated as one uncharged molecule in vacuum, in its lowest form found, whatever its form in a real solid, liquid or vapour. Molecules are chosen to fill series, and some have never been made.", "series": ["Splitting the dimer of MBr3, in the gas", "Splitting the dimer of BiZ3, in the gas"], "method": {"program": "The DFT code, in Gaussian basis sets, with all electrons and scalar relativity (X2C).", "structures": "Shapes, conformers and spins were searched with the learned potential OrbMol-v2. The lowest few of each spin were then relaxed in PBE0-D3(BJ), which also gave the harmonic vibrations. That used x2c-TZVPPall on C and H, and the energies' basis on other atoms.", "energies": "Single points on those structures, each with a search for lower electronic states, in x2c-TZVPPall (quadruple zeta from K on) with added diffuse functions, and with no counterpoise correction. Open shells are unrestricted, and so is a singlet where that lowers it. Each species has the spin that is lowest in ωB97M-V, which is the main method. ωB97M(2) is a double hybrid.", "CCSD(T)": "On restricted Hartree–Fock orbitals, in x2c-TZVPPall, plus MP2's change on going to x2c-QZVPPall with added diffuse functions. Hf to Hg instead have cc-pwCVTZ-PP and cc-pwCVQZ-PP, with core potentials. The valence is correlated, with any shells just under it, and the rest is frozen. It isn't extrapolated to a complete basis.", "thermal_terms": "An ideal gas at 1 bar, of rigid rotors with PBE0-D3(BJ)'s unscaled harmonic vibrations. The entropy of modes under about 100 cm⁻¹ is damped by Grimme's formula. Only one conformer counts, so entropies and free energies of floppy molecules are rough. All the methods share these terms, and the spin–orbit shift.", "charges_and_bond_orders": "Intrinsic charges and spin populations come from the DFT code's own form of intrinsic atomic orbitals, and bond orders are Wiberg–Mayer indices in similar orbitals.", "spin_orbit_coupling": "Its shift is that of self-consistent two-component PBE0, in a triple-zeta basis with spin–orbit core potentials on heavy atoms. A light degenerate radical has its first-order lowering instead, and a free F, Cl or Br atom has its hydride's shift plus that lowering (an atom's from the DFT code's built-in PBE atom)."}, "check_against_measurements": "This reaction counts as unchecked, as the check had too few cases like it. On 20 measured enthalpies of splitting dimers (halides of Li, Na, K, Al, Ga, In, Sn and Fe, and Al2Me6), ωB97M-V is off by a mean of 5 kJ/mol (3.1%), and passes the marks that were set beforehand.", "check_of_the_search": "Of 139 random reactions that were searched again, with 2.5 times the effort and other random starts, 0 of 263 species and 2 of 32 saddles came out over 4 kJ/mol lower. The largest fall in a barrier was 41 kJ/mol (13%). The reaction enthalpies moved by a mean of 0.1 kJ/mol (0.04%). That leaves out 1 whose repeat hadn't ended.", "products_less_reactants": {"enthalpy_at_298_K_kJ_per_mol": {"ωB97M-V": 45.8, "PBE0-D3(BJ)": 48.6, "r²SCAN-D4": 41.8, "ωB97M(2)": 47.1, "CCSD(T)": 47.1}, "agreement": "The 5 values agree on its sign. They span 7 kJ/mol, or 15% of ωB97M-V's.", "its_parts_kJ_per_mol": {"ωB97M-V electronic energy": 54.2, "spin–orbit shift": -3.5, "PBE0-D3(BJ) zero-point energy": -1.0, "heating to 298 K": -3.9}, "PBE0-D3(BJ)_entropy_at_298_K_J_per_mol_K": 168, "ωB97M-V_Gibbs_energy_at_1_bar_kJ_per_mol": {"298 K": -4, "500 K": -43, "700 K": -83}, "D3(BJ)_dispersion's_part_of_PBE0's_value_kJ_per_mol": 24.1}, "ceilings_on_the_rate": {"method": "A rough ceiling, as no path was searched: the equilibrium constant, times the rate at which the two products would rejoin if every collision of hard spheres 5 Å across did so, and at most kT/h. A barrier to rejoining, a change of spin or the need to line up makes the real rate lower, perhaps by powers of ten. It's the forward rate alone, in the high-pressure limit, so a small molecule at a reactor's pressure can be far slower, and a surface far faster. The rates aren't checked against measurements, and an error of 10 kJ/mol changes one 8-fold at 300 °C. The methods share their entropies, whose error can be tenfold too, and isn't in the spread.", "200 °C": "In every method it's at the cap that kT/h sets, 10^13.0 per s, so the energies don't limit it.", "300 °C": "In every method it's at the cap that kT/h sets, 10^13.1 per s, so the energies don't limit it.", "400 °C": "In every method it's at the cap that kT/h sets, 10^13.1 per s, so the energies don't limit it."}, "species": [{"species": "[BiBr3]2", "name": "bismuth tribromide dimer", "formula": "Bi2Br6", "spin": "singlet", "starts_relaxed": {"by the learned potential": 48, "by DFT, until clearly higher": 7}, "in_PBE0-D3(BJ)": {"bonds_to_the_centre": [{"ligand": "Br", "count": 1, "distances_Å": {"Bi–Br": 2.61}, "bond_order": 0.84, "relaxed_force_constant_N_per_m": 141, "ligand's_intrinsic_charge_e": -0.31}, {"ligand": "Br", "count": 3, "distances_Å": {"Bi–Br": 2.592}, "bond_order": 0.86, "relaxed_force_constant_N_per_m": 157, "ligand's_intrinsic_charge_e": -0.34}, {"ligand": "Br", "count": 1, "binds": "bridging", "distances_Å": {"Bi–Br": [2.61, 3.481]}, "sum_of_those_bonds'_orders": 0.91, "ligand's_intrinsic_charge_e": -0.31}, {"ligand": "Br", "count": 1, "binds": "bridging", "distances_Å": {"Bi–Br": [2.648, 3.307]}, "sum_of_those_bonds'_orders": 0.89, "ligand's_intrinsic_charge_e": -0.33}], "angles_degrees": {"Br–Bi–Br": [82, 95, 97, 179]}, "distance_between_the_centres_Å": 4.085, "bond_order_between_the_centres": 0.0, "centre's_charge_e": {"intrinsic": 0.97, "Bader": 1.41}, "dipole_moment_D": 2.33, "highest_filled_level_eV": -8.19, "orbital_gap_eV": 5.22, "zero_point_energy_kJ_per_mol": 11.6, "entropy_at_298_K_J_per_mol_K": 584, "strongest_harmonic_infrared_bands_[cm⁻¹,km/mol]": [[196, 44], [215, 116], [224, 30]], "atoms_Å": "Bi 0.000 0.000 0.000; Br 2.590 0.314 -0.064; Br -0.371 -0.108 -2.563; Br 0.072 -2.576 0.417; Bi 2.433 -1.685 2.815; Br 1.643 -3.423 4.557; Br 4.251 -0.512 4.231; Br 0.518 0.087 3.265"}}, {"species": "BiBr3", "name": "bismuth tribromide", "formula": "BiBr3", "spin": "singlet", "starts_relaxed": {"by the learned potential": 16, "by DFT, until clearly higher": 3}, "in_PBE0-D3(BJ)": {"bonds_to_the_centre": [{"ligand": "Br", "count": 3, "distances_Å": {"Bi–Br": 2.577}, "bond_order": 0.9, "relaxed_force_constant_N_per_m": 168, "ligand's_intrinsic_charge_e": -0.32}], "angles_degrees": {"Br–Bi–Br": [99]}, "centre's_charge_e": {"intrinsic": 0.95, "Bader": 1.35}, "dipole_moment_D": 3.21, "highest_filled_level_eV": -8.25, "orbital_gap_eV": 5.63, "zero_point_energy_kJ_per_mol": 5.3, "entropy_at_298_K_J_per_mol_K": 376, "strongest_harmonic_infrared_bands_[cm⁻¹,km/mol]": [[220, 74], [231, 7]], "atoms_Å": "Bi 0.000 0.000 0.000; Br 2.095 -1.353 -0.648; Br 1.102 2.309 0.314; Br -0.169 -0.700 2.474"}}], "notes_on_the_results": {"remarks": ["The dimer is bridged by 2 Br."]}, "run_times": ["search over shapes, conformers and spins, with the learned potential OrbMol-v2, 2 runs (4 to 8 atoms): 19 to 94 s each on 4 vCPUs (AMD EPYC).", "PBE0-D3(BJ) relaxations and vibrations, in the DFT code (8 atoms): 1,453 s on 16 vCPUs (AMD EPYC).", "single points in four functionals, with PBE0's charges and bond orders, in the DFT code (8 atoms): 119 s on 16 vCPUs (AMD EPYC).", "PBE0-D3(BJ) relaxations and vibrations, in the DFT code (4 atoms): 464 s on 4 vCPUs (AMD EPYC).", "single points in four functionals, with PBE0's charges and bond orders, in the DFT code (4 atoms): 122 s on 4 vCPUs (AMD EPYC).", "PBE0 single points without and with spin–orbit coupling, in the DFT code (8 atoms): 41 s on 8 vCPUs (AMD EPYC).", "CCSD(T) in a triple-zeta basis, and MP2 in a quadruple-zeta one, in the DFT code (8 atoms): 26 s on one H200.", "PBE0 single points without and with spin–orbit coupling, in the DFT code (4 atoms): 11 s on 4 vCPUs (AMD EPYC).", "CCSD(T) in a triple-zeta basis, and MP2 in a quadruple-zeta one, in the DFT code (4 atoms): 43 s on 16 vCPUs (AMD EPYC)."]}